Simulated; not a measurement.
{"material": "RhSn on 3C-SiC(110)", "family": "contacts to silicon carbide", "design": {"semiconductor": "3C-SiC", "face": "(110)", "contact": "RhSn"}, "name": "RhSn on 3C-SiC(110)", "semiconductor": "3C-SiC", "semiconductor_face": "(110)", "contact": "RhSn", "contact_structure": "relaxed from COD 1538742", "contact_space_group": "P2_13", "spin": "none, so any magnetic order is left out", "terminating_element": null, "segregated_element": null, "method": "Periodic cells of alternating semiconductor and contact, each with two interfaces and its own orientation of the contact, which takes the strain. The learned potential PET-MAD chose each cell's endings and arrangement. Our DFT code then relaxed all but the semiconductor's middle in r²SCAN (PAW, 480 eV). A barrier joins r²SCAN's Fermi level to the bulk's HSE06 band edges through the electrostatic potential in that middle, with spin–orbit coupling in the valence edge. It and the interface energy are means of the cell's two interfaces. The interface energy is against the bulk semiconductor and the strained contact, whose strain energy is the learned potential's, at the chemical potentials given, which are in the middle of any range that is left free, and against the pure element for any added atoms. That with no reservoir has each cell at the potentials that favour it least, of those that the two crystals allow. A relaxation has settled once its forces are under 0.12 eV/Å and the next step promises under 0.03 eV, or once they are under 0.35 eV/Å and two steps have gained under 0.03 eV.", "check_against_measurements": {"summary": "This method failed its comparison with measurements on such contacts. Against 8 published barriers of cleanly laid or reacted contacts on bare 6H-SiC, it was 0.39 eV off (root mean square), and 0.18 eV too high on average. Seven more, on oxygen-covered 3C-SiC, were 0.71 eV too low. Over all 15, the difference between two contacts was 0.51 eV off, which is worse than the 0.41 eV of predicting none, and had the right sign in only 12 of 23 pairs that differ by 0.2 eV or more. Most compounds, and interface energies, are unchecked. The calculated gaps are 0.11 to 0.14 eV under the measured ones in Hara's thesis (Kyoto University). So these values are this method's, and aren't known to be a real contact's.", "properties": {}}, "notes": ["every interface is clean and at 0 K; the search lets the outer 3 to 4 Å of each crystal mix, which for a reactive metal can take up most or all of the contact, as that may be only 11 Å thick", "the search is short and can miss the lowest arrangement, and the barriers have no image lowering or band bending", "the k-mesh is shifted to leave out the zone's centre, so states at a band's very edge aren't sampled; a negative barrier means that the Fermi level lies in the band, and its size is rough", "VASP supplied the band edges' small steps from the k-mesh to the true extrema, and the spin–orbit shift"], "electron_barrier_eV": 0.96, "hole_barrier_eV": 1.26, "hse06_band_gap_eV": 2.22, "interface_energy_J_per_m2": 1.46, "interface_energy_with_no_reservoir_J_per_m2": 2.37, "values_are": "means over the cells", "cells_without_a_result": 0, "barrier_standard_error_eV": 0.19, "barrier_standard_error_is": "from the 0.27 eV by which such a contact's cells usually scatter", "chemical_potentials_against_the_elements_eV": {"Si": -0.36, "C": -0.36, "Rh": -0.52, "Sn": -0.52}, "cells": [{"contact_face": "(110)", "contact_strains_percent": [3.5, 3.5], "area_angstrom2": 40.2, "formula": "C40Rh18Si46Sn13", "electron_barrier_eV": 0.94, "hole_barrier_eV": 1.28, "interface_energy_J_per_m2": 1.37, "rough_electron_barriers_at_the_semiconductors_upper_and_lower_faces_from_the_field_in_its_middle_eV": [1.09, 0.79], "k_mesh": [6, 4, 1], "largest_force_eV_per_angstrom": 0.103, "relaxation_settled": true, "thickest_mixed_layer_angstrom": 1.3, "contact_atoms": 31, "contact_atoms_over_3.6_angstrom_from_the_semiconductors": 14, "structure_from_the_learned_potential": {"lattice_angstrom": [[3.079, 4.354, 0.0], [-6.157, 4.354, 0.0], [-0.803, 0.285, 36.419]], "species": ["Rh", "Sn", "Sn", "Sn", "Sn", "Rh", "Rh", "Si", "Rh", "Rh", "Si", "Si", "C", "Si", "Si", "C", "Si", "C", "Si", "C", "Si", "C", "Si", "C", "C", "Si", "C", "Si", "C", "Si", "Si", "C", "Si", "C", "Si", "C", "Si", "C", "Si", "C", "Si", "C", "Si", "C", "Si", "C", "Si", "C", "Si", "C", "Si", "C", "Si", "C", "Si", "C", "Si", "C", "Si", "C", "Si", "C", "Si", "C", "Si", "C", "Si", "C", "Si", "C", "Si", "C", "Si", "C", "Si", "C", "Si", "C", "Si", "C", "C", "Si", "Si", "C", "Si", "C", "C", "C", "Si", "Si", "C", "Si", "Rh", "Si", "Si", "Rh", "Rh", "Si", "Sn", "Rh", "Rh", "Rh", "Sn", "Sn", "Sn", "Sn", "Rh", "Rh", "Rh", "Rh", "Sn", "Sn", "Sn", "Sn", "Rh", "Rh", "Rh"], "cartesian_positions_angstrom": [[-0.459, 6.075, -16.148], [-4.658, 4.159, -16.13], [-1.48, 2.915, -14.854], [-2.54, 5.843, -14.621], [1.593, 4.218, -14.492], [-5.105, 5.75, -14.048], [-0.349, 6.039, -13.212], [-5.025, 3.753, -12.936], [-2.809, 4.269, -12.453], [-0.082, 3.395, -12.389], [-4.481, 6.421, -11.674], [-1.761, 2.11, -11.621], [-2.953, 7.542, -11.468], [-1.761, 6.102, -11.454], [0.0, 4.282, -10.104], [1.516, 5.426, -10.052], [-6.145, 4.359, -10.028], [-4.628, 5.457, -10.017], [-3.071, 4.389, -10.011], [-1.495, 5.396, -9.819], [-1.542, 2.164, -8.501], [0.002, 3.241, -8.505], [1.542, 2.183, -8.478], [-3.078, 3.26, -8.487], [-3.08, 7.634, -8.467], [-1.535, 6.549, -8.406], [-1.546, 1.088, -6.946], [-0.003, 4.345, -6.952], [-4.613, 5.444, -6.936], [-0.002, 0.007, -6.929], [-3.073, 4.361, -6.931], [-1.537, 5.444, -6.896], [-1.538, 6.533, -5.374], [-3.078, 3.266, -5.393], [-4.616, 6.53, -5.392], [-3.078, 7.623, -5.388], [-1.541, 2.175, -5.396], [0.001, 3.263, -5.4], [-3.079, 4.354, -3.848], [-1.539, 5.442, -3.848], [-6.157, 4.354, -3.848], [-4.618, 5.442, -3.848], [0.0, 4.354, -3.848], [-1.539, 1.088, -3.848], [-1.539, 6.531, -2.309], [-3.079, 3.265, -2.309], [-4.618, 6.531, -2.309], [-3.079, 7.619, -2.309], [-1.539, 2.177, -2.309], [0.0, 3.265, -2.309], [-3.079, 4.354, -0.77], [-1.539, 5.442, -0.77], [-6.157, 4.354, -0.77], [-4.618, 5.442, -0.77], [0.0, 4.354, -0.77], [-1.539, 1.088, -0.77], [-1.539, 6.531, 0.77], [-3.079, 3.265, 0.77], [-4.618, 6.531, 0.77], [-3.079, 7.619, 0.77], [-1.539, 2.177, 0.77], [0.0, 3.265, 0.77], [-3.079, 4.354, 2.309], [-1.539, 5.442, 2.309], [-6.157, 4.354, 2.309], [-4.618, 5.442, 2.309], [0.0, 4.354, 2.309], [-1.539, 1.088, 2.309], [-1.539, 6.531, 3.848], [-3.079, 3.265, 3.848], [-4.618, 6.531, 3.848], [-3.079, 7.619, 3.848], [-1.539, 2.177, 3.848], [0.0, 3.265, 3.848], [-3.084, 4.354, 5.416], [-1.538, 5.444, 5.399], [-6.151, 4.353, 5.394], [-4.616, 5.441, 5.37], [-0.002, 4.358, 5.38], [-1.542, 1.088, 5.384], [-0.013, 3.253, 6.885], [-1.551, 2.185, 6.923], [1.541, 2.176, 6.919], [-3.068, 7.595, 6.931], [-1.528, 6.521, 6.958], [-3.081, 3.273, 6.987], [-4.619, 5.448, 8.389], [1.53, 5.404, 8.395], [-6.128, 4.375, 8.445], [0.057, 4.277, 8.455], [-1.51, 5.413, 8.521], [-3.094, 4.365, 8.595], [0.971, 2.454, 9.986], [-1.596, 6.544, 10.021], [-1.258, 1.794, 10.09], [-2.814, 8.393, 10.819], [-2.953, 3.396, 10.868], [-3.888, 5.488, 11.304], [-0.254, 4.094, 11.547], [-1.875, 5.952, 12.29], [-1.55, 1.475, 12.494], [1.54, 2.702, 12.867], [-5.616, 4.464, 13.463], [-2.515, 3.526, 13.844], [0.571, 4.586, 14.641], [-3.511, 6.369, 15.133], [-0.254, 2.045, 15.201], [-4.515, 3.748, 15.864], [-1.584, 4.826, 16.12], [1.585, 4.074, 17.03], [-2.418, 2.357, 17.0], [0.649, 1.317, 17.542], [-2.447, 6.716, 17.961], [-0.431, 4.203, 18.856], [-3.108, 4.228, 18.773], [-1.43, 1.511, 19.597], [1.589, 2.68, 19.651]]}, "structure_relaxed_in_r2scan": {"lattice_angstrom": [[3.079, 4.354, 0.0], [-6.157, 4.354, 0.0], [-0.797, 0.188, 36.422]], "species": ["Rh", "Sn", "Sn", "Sn", "Sn", "Rh", "Rh", "Si", "Rh", "Rh", "Si", "Si", "C", "Si", "Si", "C", "Si", "C", "Si", "C", "Si", "C", "Si", "C", "C", "Si", "C", "Si", "C", "Si", "Si", "C", "Si", "C", "Si", "C", "Si", "C", "Si", "C", "Si", "C", "Si", "C", "Si", "C", "Si", "C", "Si", "C", "Si", "C", "Si", "C", "Si", "C", "Si", "C", "Si", "C", "Si", "C", "Si", "C", "Si", "C", "Si", "C", "Si", "C", "Si", "C", "Si", "C", "Si", "C", "Si", "C", "Si", "C", "C", "Si", "Si", "C", "Si", "C", "C", "C", "Si", "Si", "C", "Si", "Rh", "Si", "Si", "Rh", "Rh", "Si", "Sn", "Rh", "Rh", "Rh", "Sn", "Sn", "Sn", "Sn", "Rh", "Rh", "Rh", "Rh", "Sn", "Sn", "Sn", "Sn", "Rh", "Rh", "Rh"], "cartesian_positions_angstrom": [[-0.412, 6.099, -16.158], [-4.679, 4.198, -16.118], [-1.49, 2.959, -14.877], [-2.531, 5.858, -14.647], [1.543, 4.24, -14.515], [-5.094, 5.776, -14.032], [-0.3, 6.011, -13.243], [-5.047, 3.764, -12.94], [-2.814, 4.227, -12.466], [-0.107, 3.418, -12.329], [-4.508, 6.438, -11.655], [-1.751, 2.085, -11.612], [-2.953, 7.528, -11.482], [-1.751, 6.074, -11.484], [-0.003, 4.288, -10.063], [1.518, 5.413, -10.041], [-6.137, 4.348, -10.022], [-4.625, 5.453, -10.014], [-3.075, 4.383, -10.02], [-1.497, 5.402, -9.828], [-1.542, 2.158, -8.488], [0.001, 3.234, -8.49], [1.54, 2.176, -8.47], [-3.075, 3.256, -8.492], [-3.082, 7.628, -8.466], [-1.535, 6.548, -8.405], [-1.544, 1.083, -6.941], [-0.004, 4.348, -6.944], [-4.613, 5.437, -6.935], [-0.002, 0.002, -6.928], [-3.072, 4.359, -6.934], [-1.538, 5.444, -6.896], [-1.539, 6.531, -5.373], [-3.078, 3.264, -5.395], [-4.615, 6.528, -5.39], [-3.079, 7.621, -5.389], [-1.541, 2.173, -5.394], [0.001, 3.261, -5.399], [-3.079, 4.354, -3.848], [-1.539, 5.442, -3.848], [-6.157, 4.354, -3.848], [-4.618, 5.442, -3.848], [0.0, 4.354, -3.848], [-1.539, 1.088, -3.848], [-1.539, 6.531, -2.309], [-3.079, 3.265, -2.309], [-4.618, 6.531, -2.309], [-3.079, 7.619, -2.309], [-1.539, 2.177, -2.309], [0.0, 3.265, -2.309], [-3.079, 4.354, -0.77], [-1.539, 5.442, -0.77], [-6.157, 4.354, -0.77], [-4.618, 5.442, -0.77], [0.0, 4.354, -0.77], [-1.539, 1.088, -0.77], [-1.539, 6.531, 0.77], [-3.079, 3.265, 0.77], [-4.618, 6.531, 0.77], [-3.079, 7.619, 0.77], [-1.539, 2.177, 0.77], [0.0, 3.265, 0.77], [-3.079, 4.354, 2.309], [-1.539, 5.442, 2.309], [-6.157, 4.354, 2.309], [-4.618, 5.442, 2.309], [0.0, 4.354, 2.309], [-1.539, 1.088, 2.309], [-1.539, 6.531, 3.848], [-3.079, 3.265, 3.848], [-4.618, 6.531, 3.848], [-3.079, 7.619, 3.848], [-1.539, 2.177, 3.848], [0.0, 3.265, 3.848], [-3.083, 4.36, 5.409], [-1.54, 5.447, 5.399], [-6.154, 4.355, 5.393], [-4.619, 5.442, 5.377], [-0.006, 4.359, 5.376], [-1.543, 1.086, 5.385], [-0.018, 3.263, 6.888], [-1.552, 2.191, 6.909], [1.53, 2.184, 6.916], [-3.075, 7.595, 6.938], [-1.529, 6.524, 6.947], [-3.082, 3.277, 6.979], [-4.631, 5.441, 8.395], [1.525, 5.418, 8.397], [-6.148, 4.377, 8.44], [0.051, 4.281, 8.464], [-1.518, 5.433, 8.516], [-3.089, 4.369, 8.574], [1.002, 2.47, 10.015], [-1.6, 6.554, 10.014], [-1.244, 1.847, 10.051], [-2.807, 8.411, 10.818], [-2.965, 3.382, 10.894], [-3.854, 5.477, 11.284], [-0.269, 4.109, 11.529], [-1.858, 5.992, 12.327], [-1.534, 1.45, 12.47], [1.533, 2.656, 12.87], [-5.623, 4.432, 13.458], [-2.52, 3.502, 13.808], [0.586, 4.585, 14.638], [-3.526, 6.346, 15.144], [-0.211, 2.022, 15.183], [-4.537, 3.688, 15.844], [-1.592, 4.787, 16.068], [1.615, 4.08, 17.008], [-2.41, 2.346, 16.981], [0.676, 1.281, 17.532], [-2.41, 6.698, 17.966], [-0.428, 4.156, 18.815], [-3.147, 4.241, 18.74], [-1.405, 1.519, 19.537], [1.604, 2.649, 19.617]]}}, {"contact_face": "(110)", "contact_strains_percent": [3.5, 3.5], "area_angstrom2": 40.2, "formula": "C40Rh17Si45Sn12", "electron_barrier_eV": 0.98, "hole_barrier_eV": 1.25, "interface_energy_J_per_m2": 1.55, "rough_electron_barriers_at_the_semiconductors_upper_and_lower_faces_from_the_field_in_its_middle_eV": [0.77, 1.18], "k_mesh": [6, 4, 1], "largest_force_eV_per_angstrom": 0.052, "relaxation_settled": true, "thickest_mixed_layer_angstrom": 0.6, "contact_atoms": 29, "contact_atoms_over_3.6_angstrom_from_the_semiconductors": 15, "structure_from_the_learned_potential": {"lattice_angstrom": [[3.079, 4.354, 0.0], [-6.157, 4.354, 0.0], [-1.098, 3.758, 35.268]], "species": ["Sn", "Rh", "Sn", "Sn", "Sn", "Rh", "Rh", "Rh", "Si", "Si", "C", "Si", "Rh", "Si", "C", "Si", "C", "C", "Si", "Si", "C", "Si", "Si", "C", "C", "C", "Si", "C", "Si", "C", "Si", "Si", "C", "Si", "C", "Si", "C", "Si", "C", "Si", "C", "Si", "C", "Si", "C", "Si", "C", "Si", "C", "Si", "C", "Si", "C", "Si", "C", "Si", "C", "Si", "C", "Si", "C", "Si", "C", "Si", "C", "Si", "C", "Si", "C", "Si", "C", "Si", "C", "Si", "C", "Si", "C", "Si", "C", "Si", "Si", "C", "C", "C", "Si", "C", "C", "Si", "Si", "C", "Si", "Si", "Si", "Si", "Rh", "Rh", "Rh", "Rh", "Rh", "Sn", "Sn", "Sn", "Sn", "Rh", "Rh", "Rh", "Rh", "Sn", "Sn", "Sn", "Sn", "Rh", "Rh", "Rh"], "cartesian_positions_angstrom": [[-0.449, 4.143, -15.815], [-1.466, 6.804, -15.782], [-3.54, 5.277, -15.1], [2.56, 4.015, -14.358], [-2.516, 2.335, -14.124], [0.367, 2.301, -13.854], [-1.37, 4.877, -13.335], [-4.423, 4.09, -12.985], [-0.275, 3.442, -11.948], [-4.368, 6.232, -11.839], [-3.013, 7.546, -11.598], [-1.619, 6.349, -11.532], [-2.34, 2.474, -11.57], [-0.02, 0.013, -10.133], [-4.592, 5.406, -10.106], [-3.024, 4.254, -10.035], [-1.531, 1.138, -10.028], [-1.551, 5.418, -9.908], [0.05, 4.433, -9.895], [-4.599, 6.518, -8.531], [-3.093, 7.646, -8.518], [-1.532, 2.176, -8.487], [-1.565, 6.549, -8.436], [0.017, 3.247, -8.452], [-3.088, 3.247, -8.439], [-4.614, 5.443, -6.959], [-0.007, 0.006, -6.957], [-1.54, 1.094, -6.925], [-3.08, 4.355, -6.925], [-1.543, 5.442, -6.91], [0.006, 4.354, -6.92], [-1.541, 6.533, -5.383], [-3.081, 3.266, -5.382], [-4.616, 6.528, -5.405], [-3.079, 7.624, -5.4], [-1.54, 2.177, -5.39], [0.001, 3.262, -5.384], [-3.079, 4.354, -3.848], [-1.539, 5.442, -3.848], [-6.157, 4.354, -3.848], [-4.618, 5.442, -3.848], [0.0, 4.354, -3.848], [-1.539, 1.088, -3.848], [-1.539, 6.531, -2.309], [-3.079, 3.265, -2.309], [-4.618, 6.531, -2.309], [-3.079, 7.619, -2.309], [-1.539, 2.177, -2.309], [0.0, 3.265, -2.309], [-3.079, 4.354, -0.77], [-1.539, 5.442, -0.77], [-6.157, 4.354, -0.77], [-4.618, 5.442, -0.77], [0.0, 4.354, -0.77], [-1.539, 1.088, -0.77], [-1.539, 6.531, 0.77], [-3.079, 3.265, 0.77], [-4.618, 6.531, 0.77], [-3.079, 7.619, 0.77], [-1.539, 2.177, 0.77], [0.0, 3.265, 0.77], [-3.079, 4.354, 2.309], [-1.539, 5.442, 2.309], [-6.157, 4.354, 2.309], [-4.618, 5.442, 2.309], [0.0, 4.354, 2.309], [-1.539, 1.088, 2.309], [-1.539, 6.531, 3.848], [-3.079, 3.265, 3.848], [-4.618, 6.531, 3.848], [-3.079, 7.619, 3.848], [-1.539, 2.177, 3.848], [0.0, 3.265, 3.848], [-3.083, 4.355, 5.399], [-1.537, 5.432, 5.374], [-6.159, 4.357, 5.389], [-4.62, 5.447, 5.41], [0.007, 4.35, 5.394], [-1.54, 1.091, 5.372], [-1.542, 6.525, 6.899], [-1.54, 2.191, 6.904], [-3.068, 7.602, 6.92], [-3.088, 3.257, 6.938], [0.0, 3.262, 6.948], [-4.612, 6.53, 6.978], [-1.521, 1.053, 8.338], [-1.581, 5.436, 8.398], [-6.141, 4.356, 8.435], [-0.015, 4.372, 8.492], [-4.598, 5.429, 8.527], [-3.072, 4.292, 8.537], [-1.648, 6.418, 9.973], [-1.324, 1.614, 10.102], [-4.618, 6.234, 10.293], [-2.892, 3.19, 10.646], [-3.327, 8.164, 10.709], [-0.091, 3.596, 10.7], [-2.688, 5.56, 11.85], [0.612, 1.649, 12.584], [-4.588, 3.538, 12.695], [1.449, 4.542, 12.978], [-1.467, 3.461, 13.344], [-3.522, 6.09, 14.351], [-0.542, 5.966, 14.193], [-5.584, 4.307, 15.107], [0.583, 3.214, 15.246], [-2.432, 4.049, 15.926], [-1.523, 1.392, 15.977], [-1.457, 6.713, 16.608], [-4.566, 5.674, 17.145], [-0.452, 3.843, 17.794], [2.31, 3.855, 17.759], [-2.512, 2.196, 18.521], [-2.441, 5.386, 18.785]]}, "structure_relaxed_in_r2scan": {"lattice_angstrom": [[3.079, 4.354, 0.0], [-6.157, 4.354, 0.0], [-1.127, 3.88, 35.283]], "species": ["Sn", "Rh", "Sn", "Sn", "Sn", "Rh", "Rh", "Rh", "Si", "Si", "C", "Si", "Rh", "Si", "C", "Si", "C", "C", "Si", "Si", "C", "Si", "Si", "C", "C", "C", "Si", "C", "Si", "C", "Si", "Si", "C", "Si", "C", "Si", "C", "Si", "C", "Si", "C", "Si", "C", "Si", "C", "Si", "C", "Si", "C", "Si", "C", "Si", "C", "Si", "C", "Si", "C", "Si", "C", "Si", "C", "Si", "C", "Si", "C", "Si", "C", "Si", "C", "Si", "C", "Si", "C", "Si", "C", "Si", "C", "Si", "C", "Si", "Si", "C", "C", "C", "Si", "C", "C", "Si", "Si", "C", "Si", "Si", "Si", "Si", "Rh", "Rh", "Rh", "Rh", "Rh", "Sn", "Sn", "Sn", "Sn", "Rh", "Rh", "Rh", "Rh", "Sn", "Sn", "Sn", "Sn", "Rh", "Rh", "Rh"], "cartesian_positions_angstrom": [[-0.436, 4.09, -15.803], [-1.478, 6.746, -15.788], [-3.558, 5.178, -15.16], [2.529, 3.955, -14.39], [-2.527, 2.285, -14.078], [0.394, 2.237, -13.864], [-1.447, 4.87, -13.407], [-4.465, 4.022, -13.008], [-0.322, 3.441, -12.033], [-4.354, 6.174, -11.853], [-3.02, 7.515, -11.584], [-1.626, 6.322, -11.578], [-2.331, 2.482, -11.477], [-0.02, -0.005, -10.112], [-4.594, 5.394, -10.101], [-3.019, 4.259, -10.012], [-1.541, 1.097, -10.0], [-1.534, 5.427, -9.928], [0.035, 4.392, -9.931], [-4.604, 6.511, -8.524], [-3.091, 7.634, -8.507], [-1.535, 2.162, -8.479], [-1.556, 6.55, -8.441], [0.007, 3.235, -8.466], [-3.082, 3.251, -8.426], [-4.617, 5.441, -6.953], [-0.007, 0.001, -6.95], [-1.541, 1.087, -6.92], [-3.08, 4.358, -6.915], [-1.54, 5.44, -6.917], [0.005, 4.347, -6.927], [-1.538, 6.532, -5.384], [-3.078, 3.266, -5.379], [-4.618, 6.529, -5.402], [-3.078, 7.62, -5.397], [-1.541, 2.174, -5.389], [-0.002, 3.262, -5.386], [-3.079, 4.354, -3.848], [-1.539, 5.442, -3.848], [-6.157, 4.354, -3.848], [-4.618, 5.442, -3.848], [0.0, 4.354, -3.848], [-1.539, 1.088, -3.848], [-1.539, 6.531, -2.309], [-3.079, 3.265, -2.309], [-4.618, 6.531, -2.309], [-3.079, 7.619, -2.309], [-1.539, 2.177, -2.309], [0.0, 3.265, -2.309], [-3.079, 4.354, -0.77], [-1.539, 5.442, -0.77], [-6.157, 4.354, -0.77], [-4.618, 5.442, -0.77], [0.0, 4.354, -0.77], [-1.539, 1.088, -0.77], [-1.539, 6.531, 0.77], [-3.079, 3.265, 0.77], [-4.618, 6.531, 0.77], [-3.079, 7.619, 0.77], [-1.539, 2.177, 0.77], [0.0, 3.265, 0.77], [-3.079, 4.354, 2.309], [-1.539, 5.442, 2.309], [-6.157, 4.354, 2.309], [-4.618, 5.442, 2.309], [0.0, 4.354, 2.309], [-1.539, 1.088, 2.309], [-1.539, 6.531, 3.848], [-3.079, 3.265, 3.848], [-4.618, 6.531, 3.848], [-3.079, 7.619, 3.848], [-1.539, 2.177, 3.848], [0.0, 3.265, 3.848], [-3.084, 4.359, 5.395], [-1.538, 5.436, 5.38], [-6.16, 4.359, 5.39], [-4.621, 5.447, 5.407], [0.007, 4.358, 5.385], [-1.539, 1.094, 5.37], [-1.544, 6.531, 6.9], [-1.543, 2.206, 6.885], [-3.072, 7.605, 6.933], [-3.091, 3.265, 6.938], [0.002, 3.267, 6.94], [-4.614, 6.529, 6.962], [-1.53, 1.077, 8.319], [-1.579, 5.438, 8.409], [-6.162, 4.365, 8.45], [-0.004, 4.382, 8.464], [-4.607, 5.427, 8.521], [-3.08, 4.3, 8.53], [-1.595, 6.352, 10.024], [-1.364, 1.637, 10.081], [-4.644, 6.283, 10.244], [-2.902, 3.238, 10.679], [-3.376, 8.221, 10.74], [-0.09, 3.638, 10.676], [-2.848, 5.637, 11.828], [0.526, 1.708, 12.582], [-4.639, 3.583, 12.678], [1.36, 4.607, 12.988], [-1.55, 3.521, 13.375], [-3.564, 6.138, 14.371], [-0.679, 6.005, 14.215], [-5.619, 4.393, 15.092], [0.561, 3.296, 15.23], [-2.483, 4.069, 15.965], [-1.576, 1.449, 15.968], [-1.53, 6.788, 16.631], [-4.604, 5.713, 17.176], [-0.486, 3.905, 17.792], [2.293, 3.884, 17.708], [-2.561, 2.238, 18.501], [-2.446, 5.453, 18.808]]}}], "notes_on_the_results": {"notes": ["the search could add or remove atoms at the chemical potentials given, as if from a reservoir, and the interface energy includes what that gained; had the two crystals been their only source, with pure elements left over, the same cells would give 2.37 J/m², or less if those elements reacted in turn"]}, "run_times": ["structure search with the learned potential PET-MAD, 2 runs (114 to 117 atoms): 562 to 787 s each on 16 vCPUs (AMD EPYC).", "r²SCAN relaxation in our DFT code, 2 runs (114 to 117 atoms): 103 to 141 s each on 16 vCPUs (Intel Xeon).", "r²SCAN single point in our DFT code (117 atoms): 555 s on 16 vCPUs (Intel Xeon).", "r²SCAN single point in our DFT code (114 atoms): 167 s on 16 vCPUs (Intel Xeon)."]}